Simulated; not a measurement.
{"subject": "Diffusion of one Cu adatom on TiN(111), with a full layer of O in the places of the next N, and H on one O in three", "series": ["Adatoms on TiN(111), with a full layer of O in the places of the next N, and H on one O in three, in which the adatom changes"], "substrate": "The cell has Ti₄₈H₄N₃₆O₂₄ and one adatom, in 10.35 × 10.35 Å at 120°, and is 25.8 Å high. The slab was cut from the bulk crystal, with 7 atomic layers, of which 4 are Ti. The lowest 3 are held at the bulk's places. A held layer of O covers its back. Its lattice constants are r²SCAN+rVV10's. The full, ordered layer is an idealised ending. The clean slab was relaxed in each semilocal method, also from one random shake, which found nothing lower by over 0.02 eV.", "method": {"r²SCAN+rVV10": "Plane-wave PAW in the DFT code, with a cutoff of 570 eV (the middle of a smooth one), 3 × 3 k-points centred on Γ, Gaussian smearing of 0.15 eV extrapolated to zero, and a dipole correction. Spin is collinear, with a free moment. Each site and saddle is converged to 0.03 eV/Å on DFT's own forces, and each saddle's DFT curvature along its path is negative or nearly zero, unless a doubt says otherwise. Forces had an SCF tolerance of 1e-6 eV an atom, which is looser than the default. Each energy had the default, and the program's search for lower electronic states.", "rev-vdW-DF2": "Converged in the same way in the same cell, with a cutoff of 510 eV. r²SCAN+rVV10's points didn't give its barriers, so it had a search of its own, from those paths.", "RPBE": "Converged in the same way in the same cell, with a cutoff of 510 eV. r²SCAN+rVV10's points didn't give its barriers, so it had a search of its own, from those paths.", "search": "The learned potential PET-MAD-S v1.6.0, corrected to this case's 42 r²SCAN+rVV10 points, proposed the structures. From 10 unlike places it found 4 sites and traced 8 paths between sites. Exchange with the surface's atoms isn't covered. Every energy here is DFT's, but which sites a saddle joins, and the stability of each point in other directions, rest on that corrected potential. Two uncorrected potentials also relaxed starts on and between the surface's caps. DFT tried 3 proposals of theirs, which gave no site under the lowest until then.", "left_out": "The energies have no zero-point or thermal part, and no spin–orbit coupling. The cell is neutral, and the surface has no defects but those named."}, "known_errors": ["Against 87 measured barriers on flat faces, mostly of metals, r²SCAN+rVV10's median error is 26% (0.08 eV), more often too high than too low, which misses our mark of 20%. Between cases that share an adatom or a substrate and differ by over 0.1 eV, it has the right order in 169 of 186 pairs, with a mean error of 47% of the mean difference. The measurements have errors too, and those of different laboratories sometimes differ severalfold. Only 9 of them aren't on metals (Ge(001), Si(001), TiO2(110), graphene), and there the median error is 31% (0.09 eV), or 26% in PBEsol.", "Against 26 measured adsorption energies of metal atoms, nearly all on metals, r²SCAN+rVV10's median error is 26% (0.53 eV; always guessing the measured median gives 15%), and it binds too strongly in 21. That misses our mark of 10%.", "A harder search from other starts, begun on another potential, was made for 19 random cases of this sort (4 slower ones, on the less symmetric faces above all, had not ended, and may do worse). It changed 1 of 18 barriers by over 0.03 eV (+0.12 eV), and 3 more had a value in only one of the searches. Rearranged structures are only met by chance, and it met one over 0.1 eV below the usual search's lowest in 4 of those cases. In one its lowest site was 0.1 eV (3%) lower.", "Thicker or wider slabs of this sort weren't tried with an adatom."], "meanings": "An adsorption energy is from the clean slab and the free atom, and is negative where the atom binds. A barrier for hopping is the highest saddle on the lowest route that was found from the adatom's lowest site to a copy of it, less that site's energy. A structure counts as rearranged, and not as a site, if an atom of the slab has left its place, or if the adatom lies over 2 Å below where it would touch the slab from above (by covalent radii). Hydrogen isn't counted in that height, and at a site the hydrogens may have turned, and one may have left its atom, by up to 4.2 Å.", "doubts": ["Some of these results are doubtful; see the notes after them."], "energies_eV": {"adsorption energy": {"r²SCAN+rVV10": -2.347, "rev-vdW-DF2": -1.978, "RPBE": -1.566}, "adsorption energy in the rearranged structure": {"r²SCAN+rVV10": -2.457}}, "not_found": ["The barrier for hopping in the easiest direction isn't given in r²SCAN+rVV10, as r²SCAN+rVV10's lowest route has to hand back the H that the atom took from the surface. The rearranged structure is such a hydride at another place, so it probably moves more easily with that H, which wasn't traced. That route's top lies 1.73 eV above the site.", "The barrier for hopping in the easiest direction isn't given in rev-vdW-DF2, as rev-vdW-DF2's lowest route has to hand back the H that the atom took from the surface. The rearranged structure is such a hydride at another place, so it probably moves more easily with that H, which wasn't traced. That route's top lies 1.50 eV above the site.", "The barrier for hopping in the easiest direction isn't given in RPBE, as RPBE's lowest route has to hand back the H that the atom took from the surface. The rearranged structure is such a hydride at another place, so it probably moves more easily with that H, which wasn't traced. That route's top lies 1.46 eV above the site."], "agreement_between_methods": ["The adsorption energy spans 0.781 eV among these 3 methods, or 40% of their mean size.", "They agree on the sign of each energy that more than one of them gives."], "sites_and_saddles_in_r²SCAN+rVV10": {"lowest site": {"nearest_neighbours_A": "1 H at 1.47, 1 O at 1.86, 1 Ti at 2.97", "height_over_the_clean_slab's_outermost_atom_A": 0.71, "most_displaced_atom_of_the_slab_but_any_H_that_keeps_its_bond": "H, by 2.37 Å, with its neighbours 1 Cu at 1.47 Å", "adatom's_Bader_charge_e": 0.42, "adatom's_Hirshfeld_moment_muB": 0.0, "change_in_the_work_function_eV": 1.57, "atoms_around_the_adatom_A": "Cu 0.00 0.00 0.00; H -0.55 0.00 1.37; O 0.62 0.01 -1.76; Ti -1.14 0.01 -2.74; O -1.98 -1.50 -1.80; O -1.98 1.51 -1.80; Ti 1.49 -1.51 -2.75; Ti 1.49 1.53 -2.75; O 0.61 -2.98 -1.80; O 0.61 3.00 -1.80; O 3.20 -1.49 -1.80; O 3.20 1.50 -1.80; Ti -1.08 -2.92 -2.81; Ti -1.08 2.93 -2.81"}, "saddle of the hop, whose barrier isn't given": {"nearest_neighbours_A": "1 H at 1.60, 1 O at 1.92, 1 O at 2.69, 1 Ti at 3.03, 1 O at 3.16, 1 O at 3.21, 1 Ti at 3.38", "height_over_the_clean_slab's_outermost_atom_A": 0.69, "most_displaced_atom_of_the_slab_but_any_H_that_keeps_its_bond": "H, by 0.61 Å", "adatom's_Bader_charge_e": 0.31, "adatom's_Hirshfeld_moment_muB": 0.44, "cell's_moment_muB": 0.63, "change_in_the_work_function_eV": 0.41, "adatom's_rough_share_of_the_motion_along_the_path": 0.02, "atoms_around_the_adatom_A": "Cu 0.00 0.00 0.00; H 1.33 0.77 -0.45; O -0.78 -0.43 -1.70; O 1.80 1.05 -1.71; Ti 0.05 1.09 -2.83; O 1.79 -1.91 -1.77; O -0.79 2.56 -1.78; Ti 0.11 -1.87 -2.82; H -0.78 -3.44 -0.70; H -3.40 1.08 -0.69; Ti -2.48 -0.49 -2.79; Ti 2.68 -0.44 -2.75; O -0.79 -3.42 -1.66; O -3.37 1.07 -1.65; N 0.94 -0.42 -3.98"}, "other site 1": {"energy_over_the_lowest_site_eV": 1.128, "nearest_neighbours_A": "2 O at 1.91, 1 Ti at 2.57", "height_over_the_clean_slab's_outermost_atom_A": 0.19, "most_displaced_atom_of_the_slab_but_any_H_that_keeps_its_bond": "O, by 0.11 Å", "adatom's_Bader_charge_e": 0.61, "adatom's_Hirshfeld_moment_muB": 0.0, "change_in_the_work_function_eV": -0.4, "atoms_around_the_adatom_A": "Cu 0.00 0.00 0.00; O 0.13 1.51 -1.16; O 0.13 -1.51 -1.16; Ti 0.97 0.00 -2.38; H -2.65 0.00 -0.19; O -2.46 0.00 -1.13; H 2.81 0.00 -0.20; O 2.75 0.00 -1.16; Ti -1.56 -1.58 -2.30; Ti -1.56 1.58 -2.30; N -0.73 0.00 -3.46; Ti 1.05 2.92 -2.28; Ti 1.05 -2.92 -2.28; O -2.45 -2.99 -1.26; O -2.45 2.99 -1.26"}, "other site 2": {"energy_over_the_lowest_site_eV": 1.203, "nearest_neighbours_A": "1 O at 1.86", "height_over_the_clean_slab's_outermost_atom_A": 0.84, "most_displaced_atom_of_the_slab_but_any_H_that_keeps_its_bond": "O, by 0.05 Å", "adatom's_Bader_charge_e": 0.16, "adatom's_Hirshfeld_moment_muB": 0.62, "cell's_moment_muB": 0.79, "change_in_the_work_function_eV": 0.52, "atoms_around_the_adatom_A": "Cu 0.00 0.00 0.00; O -0.01 0.00 -1.86; H 2.54 1.48 -0.83; H 0.00 -2.95 -0.83; H -2.57 1.47 -0.83; Ti 0.79 1.50 -2.96; Ti 0.90 -1.45 -2.96; Ti -1.71 -0.07 -2.96; O 2.57 1.49 -1.80; O -0.01 -2.99 -1.80; O -2.59 1.49 -1.80; O 2.57 -1.49 -1.91; O -0.01 2.98 -1.91; O -2.59 -1.50 -1.91"}, "rearranged structure": {"energy_over_the_lowest_site_eV": -0.11, "nearest_neighbours_A": "1 H at 1.47, 1 O at 1.87, 1 H at 2.25, 1 O at 2.82, 1 Ti at 2.99", "height_over_the_clean_slab's_outermost_atom_A": 0.67, "most_displaced_atom_of_the_slab_but_any_H_that_keeps_its_bond": "H, by 4.33 Å, with its neighbours 1 Cu at 1.47 Å", "adatom's_Bader_charge_e": 0.38, "adatom's_Hirshfeld_moment_muB": 0.0, "change_in_the_work_function_eV": 1.5, "atoms_around_the_adatom_A": "Cu 0.00 0.00 0.00; H 0.70 -0.46 1.21; O -0.60 0.48 -1.70; H 1.91 -0.99 -0.67; O 2.05 -1.04 -1.64; Ti 0.24 -1.05 -2.79; O -0.58 -2.54 -1.76; O 2.02 1.95 -1.76; Ti 0.33 1.91 -2.79; H -0.56 3.44 -0.67; Ti -2.32 0.48 -2.72; O -3.16 -1.04 -1.77; O -0.57 3.45 -1.63; Ti 2.91 0.52 -2.76; O -3.16 1.96 -1.76; N 1.16 0.45 -3.95"}}, "in_the_other_searches": {"rev-vdW-DF2": {"lowest site": {"nearest_neighbours_A": "1 H at 1.48, 1 O at 1.88", "size_of_the_adatom's_moment_muB": 0.0}, "saddle of the easiest hop": {"nearest_neighbours_A": "1 H at 1.63, 1 O at 1.99, 1 O at 2.75, 1 Ti at 3.13, 1 O at 3.19, 1 O at 3.29, 1 Ti at 3.44", "size_of_the_adatom's_moment_muB": 0.0}}, "RPBE": {"lowest site": {"nearest_neighbours_A": "1 H at 1.49, 1 O at 1.93", "size_of_the_adatom's_moment_muB": 0.0}, "saddle of the easiest hop": {"nearest_neighbours_A": "1 H at 2.24, 1 O at 3.09, 1 O at 3.13, 1 O at 3.72, 1 O at 3.91, 1 Ti at 3.99", "size_of_the_adatom's_moment_muB": 0.65}}}, "clean_surface": {"work_function_eV": {"r²SCAN+rVV10": 3.55, "rev-vdW-DF2": 3.85, "RPBE": 3.57}, "top_layer's_d_band_centre_from_the_Fermi_level_eV": {"r²SCAN+rVV10": {"Ti": 0.75}}}, "free_atom": {"moment_muB": {"r²SCAN+rVV10": 1.0, "rev-vdW-DF2": 1.0, "RPBE": 1.0}}, "notes_on_the_results": {"doubts": ["The search met a structure in which the atom has gone beneath the surface, or displaced or reacted with its atoms, and which is 0.11 eV lower in r²SCAN+rVV10, 0.09 eV lower in rev-vdW-DF2 and 0.05 eV lower in RPBE. So any barriers are those of a metastable adatom, and the barrier to that structure, which wasn't calculated, may be lower.", "At the lowest site one O–H bond has gone from 0.96 to 3.34 Å, with that H 1.47 Å from the adatom. So the adsorption energy includes a partial or whole reaction with the surface, and a hop may break and remake such bonds."]}, "run_times": ["r²SCAN+rVV10 relaxation of a clean slab (112 atoms): 1,035 s on 16 vCPUs (Intel Xeon).", "search for sites and paths on the learned potential PET-MAD-S v1.6.0 (113 atoms): 138 s on 8 vCPUs (Intel Xeon).", "r²SCAN+rVV10 single points that steer the search in the DFT code, 9 runs (113 atoms): 149 to 989 s each on 16 vCPUs (AMD EPYC, Intel Xeon).", "search for sites and paths on the learned potential PET-MAD-S v1.6.0, corrected to the DFT points so far, 24 runs (113 atoms): 137 to 1,569 s each on 8 vCPUs (AMD EPYC, Intel Xeon).", "r²SCAN+rVV10 points that settle a minimum, and its search for lower states, in the DFT code, 5 runs (113 atoms): 1,205 to 1,665 s each on 16 vCPUs (AMD EPYC, Intel Xeon).", "r²SCAN+rVV10 points that settle a saddle, and its search for lower states, in the DFT code (113 atoms): 2,869 s on 16 vCPUs (AMD EPYC).", "search for sites between the caps, on the learned potential PET-MAD-S v1.6.0 (113 atoms): 115 s on 16 vCPUs (AMD EPYC).", "search for sites between the caps, on the learned potential PET-OMAD-S v1.0.0 (113 atoms): 39 s on 16 vCPUs (Intel Xeon).", "r²SCAN+rVV10 single point of a clean slab, with the search for lower states, in the DFT code (112 atoms): 778 s on 16 vCPUs (AMD EPYC).", "r²SCAN+rVV10 states of a free atom in the DFT code (1 atoms): 40 s on 8 vCPUs (AMD EPYC).", "rev-vdW-DF2 relaxation of a clean slab, 2 runs (112 atoms): 41 to 422 s each on 16 vCPUs (AMD EPYC).", "rev-vdW-DF2 points that settle a minimum, and its search for lower states, in the DFT code, 5 runs (113 atoms): 51 to 89 s each on one H100.", "RPBE relaxation of a clean slab, 2 runs (112 atoms): 40 to 530 s each on 16 vCPUs (AMD EPYC).", "RPBE points that settle a minimum, and its search for lower states, in the DFT code, 11 runs (113 atoms): 47 to 133 s each on one H100.", "r²SCAN+rVV10 single points for the adatom's vibrations in the DFT code, 2 runs (113 atoms): 859 to 1,635 s each on 16 vCPUs (AMD EPYC 9755, Intel Xeon).", "rev-vdW-DF2 single point of a clean slab, with the search for lower states, in the DFT code (112 atoms): 1,004 s on 16 vCPUs (Intel Xeon).", "rev-vdW-DF2 states of a free atom in the DFT code (1 atoms): 20 s on 8 vCPUs (AMD EPYC).", "rev-vdW-DF2 points that settle a minimum, and its search for lower states, in the DFT code, 2 runs (113 atoms): 537 to 619 s each on 16 vCPUs (AMD EPYC).", "rev-vdW-DF2 points that settle a saddle, and its search for lower states, in the DFT code (113 atoms): 612 s on 16 vCPUs (AMD EPYC).", "RPBE single point of a clean slab, with the search for lower states, in the DFT code (112 atoms): 351 s on 16 vCPUs (Intel Xeon).", "RPBE states of a free atom in the DFT code (1 atoms): 12 s on 8 vCPUs (AMD EPYC).", "RPBE points that settle a minimum, and its search for lower states, in the DFT code, 2 runs (113 atoms): 572 to 836 s each on 16 vCPUs (AMD EPYC, Intel Xeon).", "RPBE points that settle a saddle, and its search for lower states, in the DFT code (113 atoms): 1,148 s on 16 vCPUs (Intel Xeon).", "RPBE single points that steer the search in the DFT code, 4 runs (113 atoms): 144 to 370 s each on 16 vCPUs (AMD EPYC, Intel Xeon).", "RPBE single points that steer the search in the DFT code, 9 runs (113 atoms): 13 to 27 s each on one H100.", "RPBE points that settle a saddle, and its search for lower states, in the DFT code, 11 runs (113 atoms): 47 to 214 s each on one H100.", "r²SCAN+rVV10 single points that steer the search in the DFT code, 2 runs (113 atoms): 16 to 22 s each on one H100.", "r²SCAN+rVV10 points that settle a minimum, and its search for lower states, in the DFT code, 4 runs (113 atoms): 48 to 74 s each on one H100.", "r²SCAN+rVV10 points that settle a saddle, and its search for lower states, in the DFT code (113 atoms): 78 s on one H100.", "rev-vdW-DF2 points that settle a saddle, and its search for lower states, in the DFT code, 3 runs (113 atoms): 40 to 74 s each on one H100.", "search for sites and paths on the learned potential PET-OMAD-S v1.0.0, corrected to the DFT points so far (113 atoms): 455 s on 8 vCPUs (AMD EPYC).", "rev-vdW-DF2 single points that steer the search in the DFT code, 6 runs (113 atoms): 13 to 24 s each on one H100."]}